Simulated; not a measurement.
{"formula": "Ce2MgGe2", "space_group": "P4/mbm", "property": "magnetic ground state among collinear orders", "method": {"name": "r²SCAN", "program": "dft", "known_error": "On compounds of Ce, Yb and the actinides in our tests, it told rightly whether a magnet has a net moment or is an antiferromagnet in 29 of 41, and gave moments to 30 of 43 that have no magnetic order."}, "notes": ["The moments are spins alone, and a site's is that within a sphere whose radius is about 0.4 of its atom's shortest bond.", "One compound that might be among its lowest competing phases, Ce₄MgGe₄ (structure by analogy, space group Pnma, with 36 atoms in its primitive cell), went uncalculated, so the energy above the hull may be too low.", "r²SCAN leaves the 4f electron of trivalent Ce at the Fermi level, which can make an insulator a metal. A partly filled 4f shell has several states in r²SCAN, and a calculation can end in one that is up to 0.1 eV per atom above the lowest.", "r²SCAN can give a metal moments that are too large, or that the real one lacks, and can choose the wrong order.", "The moment on Ce is the spin alone, without the orbital moment, which opposes the spin and is usually larger."], "caution": "Some of these results are doubtful; see the notes after them.", "values": {"magnetic_order": "antiferromagnetic", "kind_of_order_is_decided_in_this_method": false, "net_moment_μB_per_formula_unit": 0.0, "site_moments_μB": {"Ce": [0.96, -0.96]}, "list_of_orders": [{"order": "the ground state's order (spins opposed in none of the Ce–Ce pairs at 3.79 Å, 1/4 at 3.89 Å and half at 5.50 Å)", "energy_meV_per_magnetic_atom": -41}, {"order": "spins opposed in none of the Ce–Ce pairs at 3.79 Å, half at 3.89 Å and all at 5.50 Å", "energy_meV_per_magnetic_atom": -2.3}, {"order": "parallel spins", "energy_meV_per_magnetic_atom": 0}, {"order": "spins opposed in half of the Ce–Ce pairs at 3.79 Å, half at 3.89 Å and half at 5.50 Å", "energy_meV_per_magnetic_atom": 0.3}, {"order": "spins opposed in all of the Ce–Ce pairs at 3.79 Å, half at 3.89 Å and all at 5.50 Å", "energy_meV_per_magnetic_atom": 0.9}]}, "structure": {"cell": {"a": 7.493, "c": 4.439}, "sites": [["Ce", "4g", 0.1783, 0.6783, 0], ["Mg", "2b", 0, 0, 0.5], ["Ge", "4h", 0.3801, 0.8801, 0.5]], "relaxed_in": "r²SCAN", "starting_structure": "a measured one from the Crystallography Open Database"}, "ground_state": {"method": "r²SCAN", "program": "dft", "energy_above_hull_meV_per_atom": 0}, "notes_on_the_results": {"notes": ["By their coarse meshes of k-points, the list's energies can be several meV off.", "The magnetic order is undecided, since the states that were compared may fill their orbitals differently. The values are for the one that ends lowest. Spins are parallel out to 3.78 Å, and opposed in 1/4 of the Ce–Ce pairs at 3.90 Å and in half at 4.44 Å.", "This is the lowest state found from 13 collinear starts. The list's distances and energies, per Ce, are from rougher runs with fewer k-points, on the structure relaxed from parallel spins. With the two compared states relaxed and with the full k-points, this state lies 61 meV per Ce below parallel spins. The list leaves out further states, from +0.5 up.", "In our runs on such 4f spins, the parallel order and the best opposed one mostly lie within a few meV, so a difference this large probably comes from another filling of the 4f orbitals. So the order is in doubt."]}}